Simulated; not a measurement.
{"formula": "ScCo2Ga", "space_group": "P4/mmm", "property": "optical response and colour of a metal", "method": {"name": "r²SCAN", "program": "dft", "known_error": "In our tests on 21 metals, its reflectance near 633 nm missed the measured one by 4 percentage points in the median, but by 19 to 28 in copper, TiN and AuAl₂, and in an earlier test by 38 in VN."}, "notes": ["The spectrum is that of independent particles, without local fields or spin–orbit coupling. The free electrons' damping isn't calculated, but taken as 0.1 eV. The transitions between bands are smeared by 0.1 eV, and their lifetimes, which would smooth peaks and dips, are left out.", "A reflectance is a flat surface's at normal incidence, and the colour is that of its mirror reflection in daylight. They and ε are means over polarisations. The film is free-standing and has that mean ε, and the sunlight is AM1.5G. The sphere is far smaller than the wavelength, and a value for a range is a mean over photon energy.", "These are the figures of the magnetic order that is given, and can change much with that order. The plasma energy and colour can be far off if the moments are false.", "The remaining notes are on the crystal's structure and ground state.", "r²SCAN puts the magnetic metals Cr, Fe and Co too low in energy beside many of their compounds, so one that has been made can seem unstable, most of all where that element is among its competing phases.", "r²SCAN can give a metal moments that are too large, or that the real one lacks, and can choose the wrong order."], "caution": "Some of these results are doubtful; see the notes after them.", "values": {"unscreened_plasma_energy_of_free_electrons_eV": null, "polarisation_of_plasmon_and_onset": "none, as they are those of the mean ε", "lowest_plasmon_eV": null, "interband_onset_eV": null, "reflectance_percent": {"450 nm": 49, "550 nm": 57, "633 nm": 56, "650 nm": 56}, "permittivity_at_633_nm": {"ε1": 7.3, "ε2": 28}, "interband_ε2": {"0.5 eV": 51, "0.75 eV": 51, "1 eV": 27, "1.25 eV": 24, "1.5 eV": 29, "2 eV": 28, "3 eV": 16, "5 eV": 9.8}, "colour_CIELAB": {"L*": 79, "a*": -2, "b*": 6, "C*": 6}, "sunlight_absorbed_by_an_opaque_piece_percent": 45, "daylight_through_a_10_nm_film_percent": 17, "width_of_hyperbolic_range_eV": 0.0, "absorption_of_a_small_sphere_in_water_um2_per_um3": {"400 to 700 nm": 12, "700 to 1350 nm": 3.5}, "mean_interband_ε2_from_800_to_2500_nm": 35}, "structure": {"cell": {"a": 4.129, "c": 3.155}, "sites": [["Sc", "1a", 0, 0, 0], ["Co", "2e", 0, 0.5, 0.5], ["Ga", "1c", 0.5, 0.5, 0]], "relaxed_in": "r²SCAN", "starting_structure": "a calculated one from the Open Quantum Materials Database"}, "ground_state": {"method": "r²SCAN", "program": "dft", "energy_above_hull_meV_per_atom": 104, "magnetic_order": "antiferromagnetic"}, "notes_on_the_results": {"notes": ["In this method it is a semimetal, whose few free carriers depend on how the Fermi level is smeared. Their plasma energy comes out about 0.8 eV, which is too rough to count as a value, and the plasmon gets none either.", "Up to 8 eV, the mean ε₂ of the transitions between bands has local peaks of 48 at 0.7 eV, 30 at 1.7 eV and 17 at 3.9 eV. It is already over 1 at 0.3 eV, the lowest energy that is looked at, so no onset is given.", "At 633 nm, depending on the polarisation, it reflects 54% across c and 59% along c, a contrast of 4 points by the unrounded values.", "The absorption of a small sphere of it in water has no strong, clear peak between 0.5 and 5 eV, but rises to 50 μm² per μm³ by 5 eV. The sphere's plasmon needs ε₁ near −3.5 and a small ε₂.", "From 2.50 eV to 3.14 eV, ε₁ is negative for one polarisation and positive for another, and that is the widest of several such stretches. But to count as hyperbolic it has to be larger in size than ε₂ in both, and no such range is 0.05 eV wide. Within that stretch it comes nearest at 3.04 eV, where ε is 2.0 + 15i across c and −1.3 + 16i along c.", "The remaining notes are on the crystal's structure and ground state.", "Another structure of this formula, one from the Materials Project in space group Fm-3m, lies 54 meV per atom below the crystal."]}, "run_times": {"this_property": ["r²SCAN single point with independent-particle optics (8 atoms, 810 k-points, 405-point k-mesh for the optics, 125 bands, k·p interpolation between the k-points, spin-polarised): 2.5 min on 4 vCPUs (Intel Xeon)."]}}